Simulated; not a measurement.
{"formula": "EuAl3(BO3)4", "space_group": "C2", "property": "electric field gradients and quadrupole couplings", "method": {"name": "r²SCAN", "program": "dft", "known_error": "In our tests on 74 crystals, none a known magnet or with a U, 83 quadrupole couplings lay typically 10% from the measured ones, but small ones can be far off, and in four salts with nearly degenerate d orbitals Fe's Mössbauer splittings were mostly 1.6 to 3 times too large."}, "notes": ["The gradients are for atoms at rest. Vzz is the tensor's principal value of largest size. A coupling is the size of eQVzz/h, for the isotope's tabulated quadrupole moment Q (Stone, IAEA, INDC(NDS)-0833, 2021). A site's number counts its element's sites in the structure's order.", "Spin–orbit coupling is left out, which can move the gradients at and beside Eu. In our tests it moved some heavy elements' by next to nothing, and Bi's in Bi₂Se₃ by over half.", "The gradients are those of the magnetic state, whose order, uneven filling of the orbitals or slight distortion can give a site a gradient or an asymmetry that the structure's symmetry forbids. Where it makes a site's atoms differ, the largest is given. An NQR line leaves out the hyperfine field of that order, which would split it.", "The remaining notes are on the crystal's structure and ground state.", "r²SCAN puts Eu's filled 4f levels too high, which narrows the gap of a compound of divalent Eu or closes it, and its volume can be 5% too small. It also binds trivalent Eu too weakly, by about 0.6 eV for each Eu atom beyond its usual error, in our test against measurement.", "Beside the open 4f shell of trivalent Ce, Eu or Yb, the gap in r²SCAN usually opens at the 4f levels, and was 4 to 8 times too narrow in our tests on five oxides.", "r²SCAN can choose the wrong magnetic order, or give one to a crystal that really has none."], "caution": "Some of these results are doubtful; see the notes after them.", "structure": {"cell": {"a": 7.308, "b": 9.226, "c": 5.925, "beta": 114.28}, "sites": [["Eu", "2a", 0, 0, 0], ["Al", "2a", 0, 0.5759, 0], ["Al", "4c", 0.2191, 0.2378, 0.5493], ["B", "2b", 0, 0.519, 0.5], ["B", "2b", 0, 0.9587, 0.5], ["B", "4c", 0.2175, 0.2945, 0.0569], ["O", "2b", 0, 0.1084, 0.5], ["O", "2b", 0, 0.3689, 0.5], ["O", "4c", 0.074, 0.5931, 0.3518], ["O", "4c", 0.1031, 0.8898, 0.3863], ["O", "4c", 0.1703, 0.2135, 0.2174], ["O", "4c", 0.1985, 0.442, 0.0362], ["O", "4c", 0.2, 0.728, 0.0897]], "relaxed_in": "r²SCAN", "starting_structure": "a calculated one from the Materials Project"}, "values": {"sites": {"Eu": {"Vzz_1e21_V_per_m2": null}, "Al1": {"Vzz_1e21_V_per_m2": 0.53, "asymmetry": 0.22, "Vzz_axis": "along c", "isotope": "27Al", "quadrupole_coupling_size_MHz": 1.87, "highest_NQR_line_MHz": 0.556}, "Al2": {"Vzz_1e21_V_per_m2": -0.65, "asymmetry": 0.26, "Vzz_axis": "at 19° to its shortest bond (to O)", "isotope": "27Al", "quadrupole_coupling_size_MHz": 2.29, "highest_NQR_line_MHz": 0.677}, "B1": {"Vzz_1e21_V_per_m2": 2.97, "asymmetry": 0.01, "isotope": "11B", "quadrupole_coupling_size_MHz": 2.91, "highest_NQR_line_MHz": 1.46}, "B2": {"Vzz_1e21_V_per_m2": 2.81, "asymmetry": 0.08, "isotope": "11B", "quadrupole_coupling_size_MHz": 2.76, "highest_NQR_line_MHz": 1.38}, "B3": {"Vzz_1e21_V_per_m2": 2.79, "asymmetry": 0.12, "isotope": "11B", "quadrupole_coupling_size_MHz": 2.74, "highest_NQR_line_MHz": 1.37}, "O1": {"Vzz_1e21_V_per_m2": -6.03, "asymmetry": 0.86, "isotope": "17O", "quadrupole_coupling_size_MHz": 3.73, "highest_NQR_line_MHz": 1.01}, "O2": {"Vzz_1e21_V_per_m2": -8.03, "asymmetry": 0.68, "isotope": "17O", "quadrupole_coupling_size_MHz": 4.97, "highest_NQR_line_MHz": 1.39}, "O3": {"Vzz_1e21_V_per_m2": -8.79, "asymmetry": 0.64, "isotope": "17O", "quadrupole_coupling_size_MHz": 5.44, "highest_NQR_line_MHz": 1.53}, "O4": {"Vzz_1e21_V_per_m2": -6.7, "asymmetry": 0.94, "isotope": "17O", "quadrupole_coupling_size_MHz": 4.15, "highest_NQR_line_MHz": 1.11}, "O5": {"Vzz_1e21_V_per_m2": 6.12, "asymmetry": 0.97, "isotope": "17O", "quadrupole_coupling_size_MHz": 3.79, "highest_NQR_line_MHz": 1.01}, "O6": {"Vzz_1e21_V_per_m2": -6.56, "asymmetry": 0.87, "isotope": "17O", "quadrupole_coupling_size_MHz": 4.06, "highest_NQR_line_MHz": 1.1}, "O7": {"Vzz_1e21_V_per_m2": 5.71, "asymmetry": 0.96, "isotope": "17O", "quadrupole_coupling_size_MHz": 3.53, "highest_NQR_line_MHz": 0.94}}}, "ground_state": {"method": "r²SCAN", "program": "dft", "energy_above_hull_meV_per_atom": 0, "magnetic_order": "ferromagnetic", "kind_of_order_is_decided_in_this_method": false}, "notes_on_the_results": {"notes": ["In 10²¹ V/m², Vzz comes out as −11.6 (asymmetry 0.06) at Eu. That isn't given as a value, since the f shell isn't half full, and this calculation can't be relied on for which of its orbitals are filled.", "By Löwdin's projections, Al1's p orbital along the axis of Vzz holds 0.39 electrons, and the two across it 0.41 each on average; Al2's p orbital along the axis of Vzz holds 0.41 electrons, and the two across it 0.40 each on average. These counts move charge from anions to cations, so they compare only between sites with like neighbours, and to about 0.03 electron. In our tests an imbalance of under 0.2 electron followed the gradient poorly.", "Where the asymmetry is near 1, Vzz's sign and axis say little.", "The remaining notes are on the crystal's structure and ground state.", "The crystal's relaxation began in space group R32 with 20 atoms in the primitive cell, and didn't keep that symmetry.", "Its Eu has a moment of about 6 μB, which marks it as trivalent, or nearly so. The real trivalent ion has no moment in its ground state, since its orbital moment, which is left out here, cancels its spin. r²SCAN also puts its one empty majority-spin 4f level at or just above the Fermi level, which closes any real gap or makes it far too narrow.", "The magnetic order is undecided, since the lowest states are too close to rank with confidence."]}, "run_times": {"this_property": ["r²SCAN single point with electric field gradients (20 atoms, 245 k-points, spin-polarised): 34 s on 16 vCPUs (AMD EPYC).", "r²SCAN single point (20 atoms, 245 k-points, spin-polarised): 57 s on 16 vCPUs (AMD EPYC).", "Together these used 24 vCPU-minutes."]}}